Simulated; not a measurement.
{"series": "Fe in conducting nitrides, on a metal's site", "what_changes": "the host", "about": "These values are gathered from the members' own records, and the series may have further members that aren't given here. A pair of members is compared in the methods that have both. The methods disagree on it if two put it in opposite orders, each by more than any stated margin, and it's otherwise too close to tell if one is within that margin. Signs are counted likewise. A percentage is null where the mean size is within the margin. Agreement between methods doesn't show that they're right.", "quantities": [{"quantity": "the solution energy from the guest's element, with the replaced atom going to its own pure element, in eV", "methods_and_checks": ["Calculated in the DFT code at 0 K, at r²SCAN's structures, which began from a learned potential's search. The other methods are single points. These solution energies haven't been checked against measurements."], "members": [{"member": "TiN (Ti site)", "r²SCAN": 3.66, "PBEsol": 4.04, "RPBE": 3.6, "optB86b-vdW": 3.92}, {"member": "Ti₂AlN (Al site)", "r²SCAN": 1.34, "PBEsol": 1.41, "RPBE": 1.21, "optB86b-vdW": 1.36}, {"member": "Ti₂AlN (Ti site)", "r²SCAN": 2.49, "PBEsol": 2.44, "RPBE": 2.27, "optB86b-vdW": 2.4}, {"member": "Ti₂N (Ti site)", "r²SCAN": 2.38, "PBEsol": 2.16, "RPBE": 2.09, "optB86b-vdW": 2.14}, {"member": "ordered TiAlN₂ (Al site)", "r²SCAN": 1.83, "PBEsol": 2.15, "RPBE": 1.85, "optB86b-vdW": 2.11}, {"member": "ordered TiAlN₂ (Ti site)", "note": "Its own record lists a doubt.", "r²SCAN": 3.22, "PBEsol": 3.7, "RPBE": 3.24, "optB86b-vdW": 3.59}, {"member": "ordered Ti₂CN (Ti site)", "r²SCAN": 4.05, "PBEsol": 4.19, "RPBE": 3.89, "optB86b-vdW": 4.12}, {"member": "V₂N (V site)", "r²SCAN": 1.83, "PBEsol": 1.7, "RPBE": 1.64, "optB86b-vdW": 1.68}, {"member": "hexagonal VN (V site)", "r²SCAN": 2.93, "PBEsol": 2.78, "RPBE": 2.66, "optB86b-vdW": 2.79}, {"member": "ZrN (Zr site)", "r²SCAN": 3.56, "PBEsol": 4.14, "RPBE": 3.52, "optB86b-vdW": 3.94}, {"member": "Nb₄N₃ (Nb site)", "r²SCAN": 1.97, "PBEsol": 2.39, "RPBE": 1.95, "optB86b-vdW": 2.23}, {"member": "hexagonal NbN (Nb site)", "r²SCAN": 2.78, "PBEsol": 2.83, "RPBE": 2.56, "optB86b-vdW": 2.8}, {"member": "orthorhombic MoN (Mo site)", "note": "Its own record lists a doubt.", "r²SCAN": 1.02, "PBEsol": 1.21, "RPBE": 0.98, "optB86b-vdW": 1.17}, {"member": "tetragonal Mo₂N (Mo site)", "note": "Its own record lists a doubt.", "r²SCAN": 0.24, "PBEsol": 0.49, "RPBE": 0.25, "optB86b-vdW": 0.39}, {"member": "HfN (Hf site)", "r²SCAN": 2.85, "PBEsol": 3.49, "RPBE": 2.8, "optB86b-vdW": 3.26}, {"member": "Ta₂N (Ta site)", "r²SCAN": 1.98, "PBEsol": 2.1, "RPBE": 1.85, "optB86b-vdW": 2.02}, {"member": "Ta₄N₅ (Ta site)", "r²SCAN": 2.3, "PBEsol": 3.11, "RPBE": 2.51, "optB86b-vdW": 2.89}, {"member": "Ta₅N₆ (Ta site)", "note": "Its own record lists a doubt.", "r²SCAN": 1.15, "PBEsol": 1.96, "RPBE": 1.39, "optB86b-vdW": 1.75}, {"member": "ordered Ta₄N₃ (Ta site)", "note": "Its own record lists a doubt.", "r²SCAN": 1.33, "PBEsol": 1.88, "RPBE": 1.34, "optB86b-vdW": 1.68}, {"member": "ordered TiTaN₂ (Ta site)", "r²SCAN": 1.36, "PBEsol": 2.38, "RPBE": 1.68, "optB86b-vdW": 2.08}, {"member": "ordered TiTaN₂ (Ti site)", "r²SCAN": 3.12, "PBEsol": 3.81, "RPBE": 3.19, "optB86b-vdW": 3.6}, {"member": "ε-TaN (Ta site)", "note": "Its own record lists a doubt.", "r²SCAN": 2.39, "PBEsol": 2.54, "RPBE": 2.27, "optB86b-vdW": 2.49}, {"member": "θ-TaN (Ta site)", "r²SCAN": 2.74, "PBEsol": 2.76, "RPBE": 2.48, "optB86b-vdW": 2.73}, {"member": "NbO-type WN (W site)", "r²SCAN": 1.72, "PBEsol": 1.76, "RPBE": 1.62, "optB86b-vdW": 1.7}, {"member": "tetragonal W₂N (W site)", "note": "Its own record lists a doubt.", "r²SCAN": -0.18, "PBEsol": -0.09, "RPBE": -0.41, "optB86b-vdW": -0.16}], "agreement": {"margin": 0.05, "PBEsol against r²SCAN": {"on_each_member's_sign": {"agree": 25, "disagree": 0}, "on_each_pair's_order": {"agree": 263, "disagree": 23, "too_close_to_tell": 14}, "mean_difference": 0.291, "mean_absolute_difference_as_percent_of_the_mean_size": 15.4, "mean_absolute_difference_in_changes_between_members_as_percent_of_their_mean_size": 32.3}, "RPBE against r²SCAN": {"on_each_member's_sign": {"agree": 25, "disagree": 0}, "on_each_pair's_order": {"agree": 279, "too_close_to_tell": 15}, "mean_difference": -0.0652, "mean_absolute_difference_as_percent_of_the_mean_size": 6.3, "mean_absolute_difference_in_changes_between_members_as_percent_of_their_mean_size": 15.0}, "optB86b-vdW against r²SCAN": {"on_each_member's_sign": {"agree": 25, "disagree": 0}, "on_each_pair's_order": {"agree": 268, "disagree": 16, "too_close_to_tell": 16}, "mean_difference": 0.185, "mean_absolute_difference_as_percent_of_the_mean_size": 10.9, "mean_absolute_difference_in_changes_between_members_as_percent_of_their_mean_size": 24.7}}}, {"quantity": "the migration barrier of the guest and a vacancy as a pair, along the easiest direction, in eV"}, {"quantity": "the activation energy at a fixed concentration of vacancies, in eV"}, {"quantity": "the binding energy of the lowest pair of the guest and a vacancy, positive where they attract, in eV"}]}